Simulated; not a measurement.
{"formula": "Sr3SeF3", "space_group": "R-3", "property": "band gap", "method": {"name": "HSE06, without phonons or spin–orbit coupling, but for the values that name the coupling", "program": "dft", "known_error": "In our tests on 150 semiconductors to which it gave 1 to 4 eV, HSE06 missed the measured gap by 0.3 eV on average, and was up to about 1 eV too narrow in ionic ones."}, "notes": ["HSE06's band edges were sought on its k-mesh, at points where the ground state's bands lie at or near their edges, and where its own levels pointed to a narrower gap. So a place that symmetry doesn't fix is usually taken from those bands, and is only rough.", "Coordinates of k are in the reciprocal axes of the conventional cell."], "structure": {"cell": {"a": 7.284, "c": 21.085}, "sites": [["Sr", "18f", 0.0004, 0.3274, 0.0881], ["Se", "6c", 0, 0, 0.3333], ["F", "18f", 0.002, 0.3322, 0.2057]], "relaxed_in": "r²SCAN", "starting_structure": "a calculated one from the Alexandria database"}, "values": {"band_gap_eV": 1.32, "gap_type": "indirect", "valence_top_at": "zone-boundary point k = (0, 0.5, 1)", "conduction_bottom_at": "zone-boundary point k = (0, 0, 1.5)", "least_direct_gap_eV": 1.59, "least_direct_gap_at": "near k = (0.04, 0.22, 1.46)", "band_gap_with_spin_orbit_eV": 1.32}, "ground_state": {"method": "r²SCAN", "program": "dft", "energy_above_hull_meV_per_atom": 78, "band_gap_eV": 0.94, "magnetic_order": "none"}, "notes_on_the_results": {"notes": ["Spin–orbit coupling doesn't change the gap in r²SCAN on this structure, and so is taken not to change HSE06's."]}, "run_times": {"this_property": ["HSE06 single point with band energies (14 atoms, 4×4×4 k-mesh, bands at 1 k-point): 26 s on 16 vCPUs (AMD EPYC).", "r²SCAN+SOC single point with band energies (14 atoms, 4×4×4 k-mesh, with a search for the band edges over many further k-points): 16 s on 16 vCPUs (AMD EPYC).", "Together these used 11 vCPU-minutes.", "Of these, the runs added for a study of the band edges with spin–orbit coupling (methods run: r²SCAN+SOC) used 4.3 vCPU-minutes.", "A calculation may also rest on runs that weren't added for it."]}}